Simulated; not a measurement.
{"formula": "Sn4As3", "space_group": "R-3m", "property": "electron–phonon coupling and superconductivity", "method": {"name": "Harmonic phonons and their coupling to the electrons by linear response in PBEsol, with spin–orbit coupling, and then the isotropic Eliashberg equations, with an assumed μ* of 0.13, the conventional value (arXiv:cond-mat/9604124), which we take at the phonons' root mean square energy", "program": "dft", "known_error": "In our tests on 11 heavy superconductors it gave 0.4 to 3.4 times the measured transition temperatures, and typically 0.8 times."}, "notes": ["The mesh of phonons stands for a supercell 15 Å wide. The electrons' smearing of 0.4 eV, with which the phonons were calculated, can hide a weak charge-density wave. For the sums over the Fermi surface, the phonons and their coupling were interpolated onto a much denser mesh.", "Our own script gets the gap at 0 K, which is Δ and not 2Δ, from the isotropic transition by Mitrović's fit, the coherence length from that gap, and the penetration depth from λ and the plasma energy, as means over directions for a crystal without defects.", "It's in PBEsol since the DFT code's linear response in r²SCAN doesn't take spin–orbit coupling."], "caution": "Some of these results are doubtful; see the notes after them.", "values": {"electron_phonon_coupling_lambda": 0.46, "lambda_by_the_element_that_moves": {"Sn": 0.25, "As": 0.21}, "three_lowest_branches_share_of_lambda_percent": 14, "most_strongly_coupled_share_of_the_zone_that_gives_half_of_lambda_percent": 42, "superconducting_temperature_K": 0.55, "superconducting_temperature_at_other_mu_star_K": {"0.10": 1.1, "0.16": 0.24}, "superconducting_temperature_anisotropic_K": 0.61, "superconducting_temperature_by_mcmillans_formula_K": 0.64, "superconducting_temperature_by_allen_and_dynes_formula_K": 0.66, "superconducting_gap_meV": 0.084, "london_penetration_depth_nm": 44, "coherence_length_nm": 1600, "sommerfeld_coefficient_with_phonon_enhancement_mJ_per_K2_per_mol_of_formula_units": 7.4, "states_of_both_spins_at_fermi_level_per_eV_per_atom": 0.31, "plasma_energy_eV": 5.4, "root_mean_square_fermi_speed_1e6_m_per_s": 0.94, "coupling_weighted_logarithmic_mean_phonon_energy_meV": 12, "coupling_weighted_root_mean_square_phonon_energy_meV": 14, "lambda_times_mean_square_phonon_energy_meV2": 89, "phonon_energy_below_which_half_of_lambda_lies_meV": 14, "highest_phonon_energy_meV": 20}, "measured": ["The measured superconducting critical temperature is 1.14 K, in a structure assigned to a non-centrosymmetric group, by heat capacity, on a single crystal (Marques et al., arXiv:1912.06625, 2019).", "The measured Sommerfeld coefficient is 6.66 mJ/K² per mole of formula units, in a structure assigned to a non-centrosymmetric group, from 0.37 to 2 K, by heat capacity, on a single crystal (Marques et al., arXiv:1912.06625, 2019).", "A measured coefficient includes the enhancement of the electrons' mass by phonons and by spin fluctuations.", "Measured: Sommerfeld coefficient 0.951 mJ/(K² mol of atoms) (in a structure assigned to a non-centrosymmetric group, from 0.37 to 2 K, by heat capacity, on a single crystal).", "Measured: superconducting temperature 1.2 K (laitakarite type)."], "structure": {"cell": {"a": 4.092, "c": 36.103}, "sites": [["Sn", "6c", 0, 0, 0.1357], ["Sn", "6c", 0, 0, 0.289], ["As", "3a", 0, 0, 0], ["As", "6c", 0, 0, 0.4297]], "relaxed_in": "r²SCAN+rVV10", "starting_structure": "a calculated one from the Materials Project"}, "ground_state": {"method": "r²SCAN+rVV10", "program": "dft", "energy_above_hull_meV_per_atom": 0, "magnetic_order": "none"}, "notes_on_the_results": {"notes": ["The values aren't for the structure given, but for the one to which it relaxes again in PBEsol without dispersion forces or spin–orbit coupling, where its volume is 1.4% smaller.", "The anisotropic transition temperature is from equations that let the gap vary over the Fermi surface, and follow the density of states away from the Fermi level. At a quarter of that temperature, the middle 90% of the states at the Fermi level have gaps of 0.070 to 0.115 meV, a spread of 51% of their mean. With a transition under 1 K, that spread is unsure, and isn't among the values.", "With an eighth of the points on the mesh for the Fermi surface, λ comes out 10% higher, and the transition 0.4 K higher. That is usually mostly the coarser mesh's own error, and no error bar. The full mesh's density of states is within 3% of the converged one. The phonons' own mesh wasn't refined. At q = (0, 0, 1.5) and q = (0.5, 0, 0.5) in the reciprocal axes of the cell that is given, where a distortion would double the primitive cell, the phonons are merely interpolated, so an instability there could be missed."]}, "run_times": {"this_property": ["PBEsol single point, 2 runs (7 atoms): 6 s (64 k-points) and 14 s (675 k-points) on 4 vCPUs (AMD EPYC).", "PBEsol relaxation (7 atoms, 256 k-points, 6 steps): 17 s on 4 vCPUs (AMD EPYC).", "PBEsol+SOC DFPT electron–phonon coupling with its ground state, Boltzmann resistivity and Eliashberg equations (7 atoms, 128 k-points, 16-point q-mesh, 3,456-point fine k- and q-mesh): 2.4 h on 60 vCPUs (AMD EPYC).", "Together these used 144 vCPU-hours."]}}